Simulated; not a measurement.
{"formula": "Hf2ZnN", "space_group": "P6_3/mmc", "property": "Bader charges", "method": {"name": "r²SCAN, with Bader's analysis of the density", "program": "our DFT code", "known_error": "In our tests on over 100 crystals, our DFT code's and VASP's mean charges of an element differed by 0.01 e in the median, and by about 0.3 e at most, in perchlorates, where our DFT code's match a calculation with all the electrons."}, "notes": ["A Bader charge is not an oxidation state: in a salt it's usually smaller, and in an alloy it also counts how the atoms share the space.", "Our own script averages the atoms' charges, and gives any maximum of the density on a bond between two like atoms of a non-metal or metalloid to those atoms.", "Electrons between the atoms, as in an electride, count as an atom's unless the density has a maximum there.", "The values leave out spin–orbit coupling."], "caution": "The crystal's structure or ground state is in some doubt; see the notes after the results.", "values": {"mean_charges_e": {"Hf": 1.56, "Zn": -1.1, "N": -2.02}, "mean_basin_volumes_Å3": {"Hf": 14.2, "Zn": 21.9, "N": 11.8}}, "structure": {"cell": {"a": 3.222, "c": 13.821}, "sites": [["Hf", "4f", "1/3", "2/3", 0.5894], ["Zn", "2c", "1/3", "2/3", 0.25], ["N", "2a", 0, 0, 0]], "relaxed_in": "r²SCAN", "starting_structure": "a calculated one from the Open Quantum Materials Database"}, "ground_state": {"method": "r²SCAN", "program": "our DFT code", "energy_above_hull_meV_per_atom": 96, "magnetic_order": "none"}, "notes_on_the_results": {"notes": ["The remaining notes are on the crystal's structure and ground state.", "Another structure of this formula, one built by analogy with a form of Ti₂ZnN, in space group Cmcm, lies 55 meV per atom below the crystal."]}, "run_times": {"this_property": ["Our DFT code, r²SCAN single point with Bader charges (8 atoms, 900 k-points): 30 s on 4 vCPUs (AMD EPYC)."]}}